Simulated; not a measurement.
{"formula": "CsBr", "space_group": "Pm-3m", "property": "relaxed structure and ground state", "method": {"name": "r²SCAN+D3", "program": "dft", "in_general": "The crystal is relaxed with density functional theory in a plane-wave PAW code, using r²SCAN+D3, with spin. That is r²SCAN, a meta-GGA functional, with the D3(BJ) correction for dispersion forces. DFT starts from a learned potential's guess (PET-MAD or PET-OMat) where that lies near the starting structure, and from the starting structure too where the guess goes far. A few collinear magnetic orders are tried wherever a moment survives, and the relaxation keeps the starting symmetry unless such an order lowers it. All this is at 0 K, for perfectly ordered crystals, without zero-point energy, spin–orbit coupling or a Hubbard U. D3 adds an attraction between pairs of atoms, whose strength goes by their elements and their numbers of neighbours. It is used with Becke–Johnson damping and without its three-body term. D4 has one, but its pair terms differ too, since they depend on charges and have other fitted numbers. In the binding between layers, chains or molecules, that difference outweighed the triples in about half of 38 crystals that we compared. For some elements the pairs' strength can change abruptly with the number of neighbours, which put steps of up to 75 meV per atom in the energies of their measured crystals as we scaled the cells. Such steps turned up with Cr, Mn, Fe, Co, Ni, Ge, Mo, Tc, Ru, Pd, In, Sn, W, Re, Tl and Pb, though seldom with some of them."}, "structure": {"cell": {"a": 4.285}, "sites": [["Cs", "1a", 0, 0, 0], ["Br", "1b", 0.5, 0.5, 0.5]], "relaxed_in": "r²SCAN+D3", "starting_structure": "a measured one from the Crystallography Open Database", "before_relaxation": {"space_group": "Pm-3m", "cell": {"a": 4.286}, "sites": [["Cs", "1a", 0, 0, 0], ["Br", "1b", 0.5, 0.5, 0.5]]}}, "values": {"volume_Å3_per_atom": 39.34, "density_g_per_cm3": 4.49, "formation_energy_eV_per_atom": -2.056, "band_gap_eV": 5.3, "least_direct_gap_eV": 5.3, "magnetic_order": "none"}, "measured": ["Measured at an unlisted temperature: a = 4.286 Å (Wyckoff, Crystal Structures, volume 1, 1963; COD 9008788). That cell is probably in the old kX units, and so may be 0.2% too short. The relaxed volume is 0.1% smaller."], "notes_on_the_results": {"notes": ["Relaxed CsBr: space group Pm-3m, 2 atoms in the primitive cell, 39.34 Å³ per atom, 4.49 g/cm³", "Neighbours: Cs has 8 Br at 3.71 Å [CsBr₈ cube]. Br has 8 Cs at 3.71 Å.", "Formation energy: −2.056 eV per atom, from bcc Cs (space group Im-3m) and solid Br₂ (space group Cmce).", "Magnetism: no moments survive from a start with parallel spins.", "Band gap (r²SCAN+D3): 5.30 eV, direct, at Γ."]}, "run_times": {"this_calculation": ["The learned potential PET-MAD, first guess at the structure, which DFT may not use (2 atoms): 14 s on 4 vCPUs (Intel Xeon).", "r²SCAN+D3 single point (2 atoms, 108 k-points, spin-polarised): 2 s on 4 vCPUs (Intel Xeon).", "r²SCAN+D3 relaxation, 2 runs (2 atoms): 3 s (108 k-points, 5 steps) and 3 s (500 k-points, 3 steps) on 4 vCPUs (Intel Xeon).", "r²SCAN+D3 single point with band energies, 2 runs (2 atoms, 108 k-points): 1 s (bands at 48 k-points) and 1 s (bands at 12 k-points) on 4 vCPUs (Intel Xeon).", "s-dftd3, D3 dispersion energies at several volumes (2 atoms): 1 s on 4 vCPUs (AMD EPYC).", "Together these used 1.7 vCPU-minutes."]}}